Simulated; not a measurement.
{"material": "amorphous Sn₄₆In₂₇Hf₁₆Ga₁₁ oxide", "nominal_atomic_percent": {"Ga": 3.91, "Hf": 5.69, "In": 9.61, "O": 64.41, "Sn": 16.37}, "how_its_cells_were_made": "The learned potential PET-MAD-S 1.6 cooled 6 melts of about 103 atoms (starting temperature 3500 to 4000 K) at 78 to 88 K/ps, with its pressure corrected to DFT's, to 45% of their starting temperature, and then to 300 K in a few ps. VASP, in r²SCAN+rVV10 without spin, then relaxed each glass's atoms and volume at 0 K. Springs kept the hot anions from pairing. So fast a quench leaves more disorder than a real glass has, and the composition may really crystallise or unmix.", "cell": "Number 3 of 6. One cell's values scatter about the glass's.", "atoms_in_the_cell": {"Ga": 4, "Hf": 6, "In": 10, "O": 67, "Sn": 17}, "structure": {"method": "A learned potential's quench, last relaxed in r²SCAN+rVV10 by our DFT code.", "cubic_cell_side_angstrom": 11.042, "positions_angstrom": {"Ga": [[1.3, 9.06, 4.02], [4.79, 1.69, 2.2], [2.27, 0.29, 5.8], [1.9, 2.3, 7.85]], "Hf": [[7.51, 3.3, 0.94], [0.34, 2.54, 0.21], [7.33, 10.71, 2.83], [8.09, 5.85, 9.56], [8.87, 5.25, 6.45], [9.65, 10.99, 5.58]], "In": [[4.43, 9.89, 0.35], [5.14, 6.11, 0.5], [6.01, 0.15, 6.5], [8.65, 2.31, 8.38], [8.97, 9.69, 8.26], [9.43, 0.13, 0.34], [3.99, 10.06, 3.87], [6.04, 7.97, 8.32], [3.93, 6.67, 5.09], [1.08, 4.94, 5.7]], "O": [[2.77, 4.72, 4.43], [0.96, 5.44, 2.37], [0.82, 8.46, 2.28], [1.99, 0.0, 3.87], [6.41, 10.2, 1.18], [8.17, 3.37, 6.28], [1.37, 0.52, 7.42], [5.46, 9.66, 9.44], [6.72, 5.23, 1.5], [1.92, 6.03, 8.84], [10.28, 4.68, 4.85], [10.03, 9.19, 6.55], [9.4, 8.8, 1.23], [9.33, 4.35, 8.37], [2.52, 2.74, 0.91], [4.03, 0.02, 2.05], [7.19, 9.39, 6.91], [0.4, 0.61, 1.11], [2.14, 6.66, 6.23], [9.1, 6.26, 2.67], [7.85, 0.66, 5.02], [4.18, 7.08, 8.71], [10.67, 9.94, 10.01], [10.0, 5.96, 10.44], [6.8, 1.2, 8.25], [9.45, 0.6, 7.44], [5.89, 4.2, 4.34], [1.22, 8.68, 8.39], [10.82, 1.36, 4.93], [6.53, 6.91, 10.2], [4.34, 4.92, 6.53], [3.75, 7.8, 0.52], [5.24, 7.77, 6.29], [5.32, 2.94, 0.96], [3.06, 8.11, 3.58], [1.02, 4.1, 10.36], [5.72, 7.05, 3.72], [7.55, 1.46, 0.24], [4.35, 4.74, 10.19], [9.64, 3.53, 1.1], [3.49, 3.08, 8.52], [6.0, 9.94, 4.28], [9.04, 7.83, 9.18], [0.12, 7.51, 4.59], [1.18, 7.37, 11.03], [0.92, 3.82, 7.48], [2.6, 2.23, 6.02], [3.7, 2.58, 3.39], [8.22, 8.98, 3.86], [0.59, 2.89, 2.68], [5.61, 2.06, 5.78], [3.52, 5.56, 1.86], [6.47, 1.55, 3.01], [1.66, 1.56, 9.72], [9.12, 0.52, 2.43], [10.63, 6.22, 7.19], [9.98, 1.82, 10.01], [7.92, 6.44, 5.1], [7.5, 6.18, 7.69], [2.7, 9.76, 10.2], [8.2, 3.75, 3.23], [7.46, 4.04, 10.19], [4.05, 10.77, 5.86], [10.63, 9.99, 3.89], [4.6, 0.9, 10.4], [1.74, 9.43, 5.78], [8.14, 10.29, 10.01]], "Sn": [[9.89, 8.11, 3.09], [6.48, 0.29, 10.02], [6.79, 8.22, 5.12], [2.43, 3.95, 2.53], [10.19, 4.5, 2.82], [1.27, 10.7, 9.21], [2.18, 7.09, 1.81], [7.09, 5.6, 3.41], [10.31, 7.99, 10.71], [2.58, 7.82, 9.63], [0.6, 7.96, 6.58], [0.14, 5.08, 8.95], [3.65, 5.14, 8.35], [3.88, 2.76, 10.51], [7.21, 2.61, 4.68], [0.2, 0.8, 3.07], [4.15, 3.31, 5.27]]}}, "density": {"method": "The volume that VASP's r²SCAN+rVV10 gave after the learned potential's quench.", "known_error": "It was 4% from the measured density (root mean square) in 45 oxide glasses and dense films.", "g_per_cm3": 6.89}, "thermal_conductivity": {"method": "Calculated by the harmonic theory of Allen and Feldman, in r²SCAN+rVV10 without spin, by our plane-wave PAW DFT code. That relaxed the cell's atoms again at its volume, to 0.003 eV/Å, and found its force constants by perturbation theory, at 500 eV and Γ. They were interpolated to 4×4×4 wavevectors, with the long-ranged forces of the Born charges. A mode's diffusivity sums its couplings to the others by the heat flux, and we gave that sum's delta function a Gaussian's standard deviation of 1 meV, which is four spacings of the lower half of the modes. The modes have Bose–Einstein statistics, and the structure is frozen at every temperature. Anharmonicity, the long free paths of sound waves, any electrons' heat and a film's interfaces are left out.", "known_error": "It usually reads low, and it failed its check on films. For about 55 bulk oxide glasses at room temperature, it gave a median 0.8 of the measured value, and 0.65 to 1.1 for eight in ten. About a quarter of those were measured as diffusivities, which we multiplied by our own heat capacities. For 19 oxide and nitride films the median was 0.8 too, but that range was 0.5 to 1.6, and it predicted the changes between one laboratory's films no better than assuming none. In–Zn and In–Ga–Zn oxides read 0.45 to 0.75, and no oxide of Hf or Zr could be checked. Other temperatures are nearly unchecked, and the cold values can be much lower still, as Si₃N₄'s was at 100 K.", "at_300_k_w_per_m_k": 0.753, "along_x_y_and_z_at_300_k_w_per_m_k": [0.765, 0.73, 0.765], "by_temperature_w_per_m_k": {"100 K": 0.399, "150 K": 0.534, "200 K": 0.632, "250 K": 0.703, "300 K": 0.753, "400 K": 0.816, "500 K": 0.85, "600 K": 0.871}}, "dielectric_response": {"method": "Perturbation theory in r²SCAN+rVV10 by our DFT code, on a shifted 2×2×2 mesh, with the ions' part from the harmonic modes at Γ. One soft mode can dominate that part in a cell.", "known_error": "These weren't themselves checked against measurements. In 356 oxide cells both constants were a median 2% above those of a method in VASP, whose static constant erred by about 25% against measured oxides. That one was 1.6 to 1.8 times too high for five of nine films with much La or Zr, and only 0.4 to 0.6 of the four highest measured constants, those of Nb₂O₅, SrTa₂O₆, LaLuO₃ and a bismuth borate.", "electronic_dielectric_constant": 4.15, "static_dielectric_constant": 15.6, "mean_born_charges_e": {"Ga": 3.0, "Hf": 4.76, "In": 3.41, "O": -2.15, "Sn": 4.09}}, "run_times": ["r²SCAN+rVV10 relaxation, perturbation theory with a field and Allen–Feldman sums in our DFT code (104 atoms): 719 s on 16 vCPUs (AMD EPYC)."]}